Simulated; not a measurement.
{"formula": "LaNi5", "space_group": "P6/mmm", "property": "Bader charges", "method": {"name": "r²SCAN, with Bader's analysis of the density", "program": "our DFT code", "known_error": "In our tests on over 100 crystals, our DFT code's and VASP's mean charges of an element differed by 0.01 e in the median, and by about 0.3 e at most, in perchlorates, where our DFT code's match a calculation with all the electrons."}, "notes": ["A Bader charge is not an oxidation state: in a salt it's usually smaller, and in an alloy it also counts how the atoms share the space.", "Our own script averages the atoms' charges, and gives any maximum of the density on a bond between two like atoms of a non-metal or metalloid to those atoms.", "Electrons between the atoms, as in an electride, count as an atom's unless the density has a maximum there.", "The remaining notes are on the crystal's structure and ground state.", "r²SCAN can give a metal moments that are too large, or that the real one lacks, and can choose the wrong order."], "values": {"mean_charges_e": {"La": 1.44, "Ni": -0.29}, "mean_basin_volumes_Å3": {"La": 19.2, "Ni": 12.9}}, "structure": {"cell": {"a": 4.96, "c": 3.938}, "sites": [["La", "1a", 0, 0, 0], ["Ni", "2c", "1/3", "2/3", 0], ["Ni", "3g", 0.5, 0, 0.5]], "relaxed_in": "r²SCAN", "starting_structure": "a measured one from the Crystallography Open Database"}, "ground_state": {"method": "r²SCAN", "program": "our DFT code", "energy_above_hull_meV_per_atom": 0, "magnetic_order": "ferromagnetic"}, "run_times": {"this_property": ["Our DFT code, r²SCAN single point with Bader charges (6 atoms, 1,300 k-points, spin-polarised): 26 s on 4 vCPUs (AMD EPYC)."]}}